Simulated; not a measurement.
{"formula": "Ca3SnO", "space_group": "Pm-3m", "property": "point defect", "of": {"defect": "F on O's site"}, "method": {"name": "r²SCAN supercell at one k-point, searched from several starting structures in PBEsol, corrected for its size, and set against HSE06's band edges", "program": "VASP 6.6.1, with our DFT code for the band edges and the permittivity, and pydefect 0.10.1 for the correction", "known_error": "Twenty donors' levels were 0.15 eV from measured ones on average, but the seven deeper than 0.1 eV were 0.4 off and the worst 1.4; formation energies were 0.5 eV off for Schottky and Frenkel pairs, nearly all in halides, and a like calculation of neutral oxygen vacancies was 0.8 eV off."}, "notes": ["F₂ and O₂ are taken as no richer than at 1000 K and 1 bar, and all else is at 0 K.", "The values leave out spin–orbit coupling.", "The remaining notes are on the crystal's structure and ground state.", "With spin–orbit coupling a gap in r²SCAN is usually too narrow, so it needn't be nearer the real one than the gap without."], "caution": "Some of these results are doubtful; see the notes after them.", "values": {"host_band_gap_eV": 0.37, "stable_charges": [1, 0], "transition_levels": [{"charges": "+1/0", "above_valence_band_eV": 0.37, "below_conduction_band_eV": 0.0, "kind": "shallow donor"}], "formation_energy_with_fermi_level_at_valence_band_top_eV": {"+1": 0.08, "0": 0.45}, "formation_energy_with_fermi_level_in_mid_gap_eV": 0.27, "growth_for_these_energies": {"favours_the_defect": "most", "chemical_potentials_from_elements_at_0_K_eV": {"F": -6.37, "O": -6.74}, "in_equilibrium_with": ["elemental Ca", "solid Ca₂Sn from the Materials Project", "solid CaF₂ from the Materials Project"]}}, "structure": {"cell": {"a": 4.817}, "sites": [["Ca", "3c", 0, 0.5, 0.5], ["Sn", "1a", 0, 0, 0], ["O", "1b", 0.5, 0.5, 0.5]], "relaxed_in": "r²SCAN", "starting_structure": "a measured one from the Crystallography Open Database"}, "ground_state": {"method": "r²SCAN", "program": "our DFT code", "energy_above_hull_meV_per_atom": 0, "magnetic_order": "none"}, "notes_on_the_results": {"notes": ["Charges from +1 to −1 were calculated, in a supercell of 50 atoms whose images lie 10.8 Å apart. There, at one mean-value k-point, away from Γ, VASP relaxed seven defect structures with PBEsol, and then, with r²SCAN, the best at each charge that the defect held. A relaxation stops, often at its first step in the second functional, once it is predicted to gain under 4 meV more in the first or 8 meV in the second, and that gain is counted. One that runs out of steps may have up to 50 meV left. The size correction (after Kumagai and Oba) uses a static permittivity of 26, from our DFT code's perturbation theory with r²SCAN. That functional gives this crystal a direct gap of only 0.14 eV, so the permittivity is a rough one, from a coarse k-mesh that avoids the points of high symmetry.", "Aligned by the mean electrostatic potential, HSE06's valence-band top lies 0.14 eV below r²SCAN's, and its conduction-band bottom 0.09 eV above r²SCAN's, whose gap is 0.14 eV with the supercell's settings. Unless it is said below, a deep level stays put while those edges move, so its depth changes by that edge's shift.", "The level (+1/0) is shallow: no deeper state of its electron was found by a search that began in PBEsol, and a hydrogen-like model with a calculated band mass of 0.14 free-electron masses binds it by under 0.01 eV.", "At a charge of +1, it has 6 Ca at 2.48 to 2.51 Å, where O had 6 Ca at 2.41 Å.", "At a charge of −1 the extra electrons spread widely from each of the search's usual starting structures that settled in PBEsol, whose conduction band lies too low. So three distorted starting structures were relaxed again at a k-point where that band lies 0.33 eV higher. None gave a settled structure with those electrons localised in the gap. A DX centre isn't ruled out.", "With so narrow a gap in r²SCAN the bands are far from parabolic, so the band mass is rough, and so is a shallow level's depth. Only the nearest neighbours are listed, so longer bonds may be left out.", "The remaining notes are on the crystal's structure and ground state.", "In r²SCAN, a gap as narrow as this crystal's is often half the real one, or less."]}, "run_times": {"this_property": ["Our DFT code, HSE06 single point (5 atoms, 128 k-points): 9 s on 16 vCPUs (AMD EPYC).", "Our DFT code, HSE06 single point with band energies, 4 runs (5 atoms, 128 k-points, bands at 2 k-points): 16 to 19 s each on 16 vCPUs (AMD EPYC), summing to 69 s.", "Our DFT code, r²SCAN single point with band energies (5 atoms, 256 k-points, bands at 4 k-points): 5 s on 4 vCPUs (AMD EPYC).", "Our DFT code, r²SCAN DFPT permittivity and Born charges with their ground state (5 atoms, 5×5×5 k-mesh): 31 s on 4 vCPUs (AMD EPYC).", "Our DFT code, r²SCAN DFPT Γ-point phonons with their ground state (5 atoms, 5×5×5 k-mesh): 1.7 min on 4 vCPUs (AMD EPYC).", "pydefect, finite-size charge corrections, 6 runs: 2 to 3 s each on 4 vCPUs, summing to 13 s.", "Its runs, timed or not, include those on the perfect crystal, and any on an element, but not those behind its hull of competing phases."]}}